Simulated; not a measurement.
{"material": "amorphous SiO₂/largely crystalline HfO₂ with an oxide layer of 50% Pa and 50% Ta, at 3.6×10¹⁴ cations/cm²", "family": "thinner and thicker dipole layers between amorphous silica and largely crystalline hafnia", "design": {"dopant": "Ta", "codopant": "Pa", "share": 50, "cations": 4}, "added_cations_1e14_per_cm2": {"Pa": 1.81, "Ta": 1.81}, "method": "Learned potentials made this structure. NEP89 quenched the two films, and PET-MAD relaxed them, and then, with every mass set to 25 u, melted the middle of the stack at 5000 K, held it at 3200 K for 4.5 ps, cooled it to 1400 K in 9 ps and then to 100 K, and relaxed it. r²SCAN at 500 eV (PAW, Γ point, dipole correction) then relaxed it for up to 12 steps, towards 0.12 eV/Å. Atoms tagged 0 stayed where the potentials put them, and those tagged 2 moved as one body. The undoped stacks' and crystalline oxides' values were calculated beforehand in the DFT code, with the same PAW files. A threshold shift is the vacuum step of a blank, which is the same stack with a layer of HfO₂, less this stack's. The blank's layer has as many cations as this one. What HSE06 adds to the blank is taken from a blank with eight. No cell was tested for whether bonds still join the silica to the hafnia.", "check_against_measurements": "At this dose the method failed its check. With La, Al and Y, mean shifts from the blank were 0.165 V off, where predicting no shift gives 0.166, though the three came out in the measured order. From the stack with no layer, which wasn't the check's zero, they were 0.05 V off. The measured values were interpolated or scaled from other doses, and the other elements and quantities are unchecked at this one. No measured shift was compared for Pa. Measured with Ta alone, in other stacks: about +0.1 V from a cap of unknown dose (Sato et al., VLSI Symposium 2008).", "limits": "There is no silicon channel, gate metal or fixed charge, and the layer was put at the interface by hand. The potentials have no explicit long-range electrostatics. PET-MAD's energies favour large dipoles more than r²SCAN's do, so it probably exaggerates differences between layers. The slab's free faces can set its gap. The melt's height is fixed by an assumed volume for each oxide, which the added thickness mostly repeats.", "note": "This is one small glass. Its step scatters from glass to glass by 0.6 to 1.2 V, depending on the layer, so only the mean of many is a prediction. A state's shares are as the DFT code divides it among the atoms, and another division would give other shares.", "zero_of_the_shifts": "The blank only adds HfO₂ to HfO₂, which should shift nothing, yet its vacuum step lies 0.21 ± 0.05 V from that of the stack with no layer, for an unknown cause. So the zero of these shifts is unsure by about that much, and those from the blank were mostly more negative than the measured ones.", "threshold_shift_of_all_cells_V": {"mean": -0.216, "standard_error": 0.064, "cells": 125, "mean_from_the_stack_with_no_layer": -0.003}, "r2SCAN": {"vacuum_step_hafnia_less_silica_eV": -1.076, "slab_gap_eV": 3.38, "highest_filled_state_shares": {"Si": 0.01, "O": 0.94, "Hf": 0.04, "Pa": 0.01, "Ta": 0.0}, "lowest_empty_state_shares": {"Si": 0.0, "O": 0.11, "Hf": 0.02, "Pa": 0.86, "Ta": 0.01}, "threshold_shift_V": -0.667, "largest_force_left_eV_per_angstrom": 0.115, "dopants": {"Pa": {"effective_coordination_number": 5.35, "oxygen_bond_angstrom": 2.169, "share_of_its_oxygens_on_Si": 0.36, "share_of_its_oxygens_on_Hf": 0.45}, "Ta": {"effective_coordination_number": 5.09, "oxygen_bond_angstrom": 1.949, "share_of_its_oxygens_on_Si": 0.3, "share_of_its_oxygens_on_Hf": 0.7}}, "Si_O_Si_bridges": 43, "oxygens_on_one_Si": 10, "O_O_bonds": 0}, "structure_from_the_learned_potentials": {"cell_angstrom": [10.5, 10.5, 28.0], "elements": "Si O O O O O O Si O Si O O Si O Si Si O O O O O O O Si O Si Si Si O Si O O Si O Si O O O Si Si O O O O O O Si Si O O O O O O Si Si O O O O O Si Si O O O O Si O Si O Si O Hf Hf O Hf Hf Hf O O Hf Hf O O Hf Hf O Hf O O O O O O O Hf O Hf Hf O O O Hf O O O O O O Hf O O Hf O O O Hf O O O Hf O O O Hf O Hf O O O O O O O Hf Hf O Hf Hf O O O O O O O O O O Pa O O Ta O Pa Ta O", "tags": "00010101010100010110011010101001110000010110100111100011001011001011111012222121222122121121212221111221221122111111122222211221112121211221211111111111111111", "positions_angstrom": [[4.192, 7.309, 6.155], [10.113, 2.678, 6.831], [5.676, 0.878, 5.033], [4.222, 4.853, 12.03], [7.445, 2.252, 6.538], [3.87, 7.461, 12.092], [2.158, 2.069, 6.309], [4.641, 8.753, 12.655], [2.629, 6.923, 5.927], [6.151, 1.753, 13.952], [1.363, 6.406, 8.255], [0.946, 2.905, 15.808], [7.486, 5.762, 8.489], [6.693, 7.176, 8.376], [5.198, 10.013, 5.852], [8.258, 0.316, 9.639], [8.448, 8.192, 6.288], [7.698, 5.424, 10.065], [8.671, 7.818, 10.826], [10.499, 6.681, 5.888], [5.989, 3.708, 5.165], [3.639, 2.813, 10.546], [9.399, 10.395, 10.728], [3.377, 1.341, 7.105], [10.228, 9.048, 12.618], [1.363, 6.176, 6.627], [1.3, 1.978, 12.403], [5.959, 2.256, 5.915], [4.502, 8.69, 14.24], [1.162, 3.162, 6.991], [6.44, 9.789, 6.873], [10.228, 5.777, 10.47], [0.971, 6.623, 9.829], [1.841, 0.709, 13.257], [8.837, 1.728, 7.135], [5.156, 6.067, 5.795], [8.263, 9.516, 8.691], [6.666, 4.734, 7.535], [5.213, 7.354, 8.993], [8.257, 6.39, 14.192], [4.788, 8.552, 5.248], [2.396, 3.189, 12.882], [4.74, 6.163, 9.924], [4.737, 2.256, 7.015], [6.794, 0.394, 10.362], [1.644, 3.34, 8.546], [6.424, 5.077, 5.941], [5.765, 9.767, 10.897], [5.023, 2.508, 12.988], [7.864, 9.705, 14.869], [9.31, 4.261, 17.254], [8.926, 6.031, 7.806], [8.643, 1.626, 8.743], [3.774, 10.405, 6.521], [3.898, 3.28, 12.115], [8.761, 6.207, 11.049], [4.245, 7.67, 7.752], [7.83, 5.786, 5.44], [5.287, 8.797, 9.716], [1.404, 4.589, 6.304], [0.642, 8.21, 10.152], [9.924, 8.833, 11.065], [8.938, 6.659, 6.295], [8.978, 0.225, 6.523], [0.823, 9.565, 19.39], [2.813, 1.052, 8.602], [2.232, 6.065, 10.674], [2.375, 2.274, 9.62], [1.359, 1.794, 10.776], [3.738, 6.136, 11.203], [6.253, 8.795, 12.158], [8.029, 9.513, 7.081], [4.238, 4.822, 14.682], [9.506, 1.471, 22.541], [4.258, 9.304, 21.44], [0.759, 7.865, 22.964], [6.007, 1.469, 22.541], [5.784, 5.67, 15.397], [9.506, 6.72, 22.54], [5.937, 4.543, 17.117], [2.508, 8.187, 21.147], [7.756, 9.307, 21.443], [2.508, 6.717, 22.537], [2.494, 7.419, 17.317], [0.754, 5.424, 22.906], [0.757, 4.053, 21.438], [6.062, 5.58, 18.915], [7.752, 5.427, 22.913], [0.312, 2.783, 17.646], [4.242, 1.324, 19.112], [7.758, 2.619, 22.967], [10.263, 2.199, 12.762], [6.007, 2.939, 21.152], [6.837, 7.293, 14.413], [7.758, 7.868, 22.967], [4.256, 7.865, 22.966], [7.756, 4.057, 21.441], [4.34, 4.232, 19.331], [5.978, 0.257, 18.817], [4.129, 2.871, 17.807], [7.738, 9.832, 19.251], [2.507, 2.937, 21.146], [4.255, 2.616, 22.965], [2.402, 0.378, 18.866], [7.752, 0.178, 22.916], [9.495, 0.218, 20.956], [7.378, 1.303, 12.994], [5.516, 0.399, 14.616], [0.76, 2.615, 22.965], [2.503, 0.213, 20.955], [7.604, 3.091, 16.939], [4.296, 6.767, 18.89], [2.202, 2.358, 18.446], [9.619, 10.17, 18.409], [6.169, 2.002, 17.829], [9.721, 8.781, 17.147], [0.686, 4.283, 19.25], [0.758, 9.303, 21.439], [9.506, 8.192, 21.152], [6.002, 0.216, 20.955], [0.754, 0.174, 22.908], [4.257, 4.054, 21.438], [2.504, 5.463, 20.954], [0.768, 0.713, 17.548], [5.274, 7.349, 16.423], [6.007, 6.717, 22.54], [6.001, 5.466, 20.954], [0.5, 7.505, 16.149], [8.969, 1.713, 17.729], [3.127, 9.958, 17.181], [4.258, 0.174, 22.911], [9.489, 7.086, 14.899], [6.008, 8.19, 21.152], [10.231, 0.649, 15.147], [9.495, 5.467, 20.954], [2.303, 5.744, 18.691], [9.295, 5.551, 18.808], [9.507, 2.941, 21.152], [2.507, 1.468, 22.538], [2.384, 4.257, 15.222], [4.257, 5.423, 22.91], [7.666, 6.684, 18.58], [7.632, 4.19, 19.292], [3.431, 2.174, 15.946], [1.459, 9.054, 15.28], [5.782, 9.626, 17.084], [6.829, 2.578, 15.184], [2.851, 4.567, 17.208], [7.661, 5.075, 14.976], [1.381, 5.859, 15.253], [1.965, 0.517, 15.432], [8.49, 5.952, 12.62], [4.367, 10.126, 11.736], [6.164, 9.169, 15.226], [4.352, 9.35, 19.301], [9.246, 0.355, 13.462], [4.114, 8.277, 17.656], [0.436, 6.512, 18.109]]}, "structure_after_r2SCAN": {"cell_angstrom": [10.5, 10.5, 28.0], "elements": "Si O O O O O O Si O Si O O Si O Si Si O O O O O O O Si O Si Si Si O Si O O Si O Si O O O Si Si O O O O O O Si Si O O O O O O Si Si O O O O O Si Si O O O O Si O Si O Si O Hf Hf O Hf Hf Hf O O Hf Hf O O Hf Hf O Hf O O O O O O O Hf O Hf Hf O O O Hf O O O O O O Hf O O Hf O O O Hf O O O Hf O O O Hf O Hf O O O O O O O Hf Hf O Hf Hf O O O O O O O O O O Pa O O Ta O Pa Ta O", "tags": "00010101010100010110011010101001110000010110100111100011001011001011111012222121222122121121212221111221221122111111122222211221112121211221211111111111111111", "positions_angstrom": [[4.192, 7.309, 6.155], [10.113, 2.678, 6.831], [5.676, 0.878, 5.033], [4.19, 4.837, 12.004], [7.445, 2.252, 6.538], [3.795, 7.47, 11.994], [2.158, 2.069, 6.309], [4.543, 8.757, 12.589], [2.629, 6.923, 5.927], [6.092, 1.699, 13.892], [1.363, 6.406, 8.255], [0.897, 2.762, 15.712], [7.486, 5.762, 8.489], [6.693, 7.176, 8.376], [5.198, 10.013, 5.852], [8.237, 0.317, 9.632], [8.448, 8.192, 6.288], [7.674, 5.369, 10.045], [8.633, 7.765, 10.782], [10.499, 6.681, 5.888], [5.989, 3.708, 5.165], [3.618, 2.806, 10.521], [9.355, 10.352, 10.736], [3.377, 1.341, 7.105], [10.131, 8.988, 12.612], [1.363, 6.176, 6.627], [1.251, 1.924, 12.356], [5.959, 2.256, 5.915], [4.398, 8.645, 14.173], [1.162, 3.162, 6.991], [6.44, 9.789, 6.873], [10.205, 5.732, 10.442], [0.95, 6.583, 9.822], [1.766, 0.652, 13.213], [8.837, 1.728, 7.135], [5.156, 6.067, 5.795], [8.263, 9.516, 8.691], [6.666, 4.734, 7.535], [5.213, 7.354, 8.993], [8.173, 6.301, 14.132], [4.788, 8.552, 5.248], [2.346, 3.14, 12.836], [4.735, 6.15, 9.904], [4.737, 2.256, 7.015], [6.765, 0.404, 10.337], [1.644, 3.34, 8.546], [6.424, 5.077, 5.941], [5.723, 9.786, 10.876], [4.982, 2.481, 12.942], [7.791, 9.674, 14.768], [9.243, 4.142, 17.148], [8.926, 6.031, 7.806], [8.643, 1.626, 8.743], [3.774, 10.405, 6.521], [3.859, 3.265, 12.088], [8.736, 6.153, 11.016], [4.245, 7.67, 7.752], [7.83, 5.786, 5.44], [5.293, 8.804, 9.693], [1.404, 4.589, 6.304], [0.624, 8.168, 10.167], [9.883, 8.776, 11.049], [8.938, 6.659, 6.295], [8.978, 0.225, 6.523], [0.723, 9.458, 19.28], [2.813, 1.052, 8.602], [2.203, 5.982, 10.642], [2.36, 2.268, 9.606], [1.332, 1.758, 10.736], [3.708, 6.108, 11.159], [6.178, 8.815, 12.151], [8.029, 9.513, 7.081], [4.147, 4.736, 14.599], [9.4, 1.333, 22.429], [4.152, 9.167, 21.328], [0.653, 7.728, 22.852], [5.901, 1.332, 22.429], [5.699, 5.563, 15.302], [9.4, 6.583, 22.428], [5.824, 4.435, 17.019], [2.402, 8.05, 21.035], [7.65, 9.17, 21.331], [2.402, 6.579, 22.425], [2.391, 7.31, 17.242], [0.648, 5.287, 22.794], [0.651, 3.916, 21.326], [5.957, 5.475, 18.81], [7.646, 5.289, 22.801], [0.237, 2.678, 17.545], [4.143, 1.194, 19.007], [7.652, 2.482, 22.855], [10.207, 2.135, 12.71], [5.901, 2.802, 21.04], [6.762, 7.219, 14.33], [7.652, 7.731, 22.856], [4.15, 7.728, 22.854], [7.65, 3.919, 21.329], [4.22, 4.129, 19.224], [5.878, 0.129, 18.721], [4.038, 2.748, 17.707], [7.641, 9.712, 19.138], [2.401, 2.8, 21.034], [4.149, 2.478, 22.854], [2.314, 0.259, 18.768], [7.646, 0.04, 22.804], [9.389, 0.08, 20.844], [7.329, 1.267, 12.928], [5.452, 0.326, 14.502], [0.654, 2.478, 22.853], [2.397, 0.075, 20.843], [7.517, 2.999, 16.923], [4.212, 6.66, 18.784], [2.111, 2.236, 18.355], [9.522, 10.064, 18.314], [6.092, 1.879, 17.77], [9.637, 8.67, 17.066], [0.582, 4.151, 19.146], [0.652, 9.166, 21.327], [9.4, 8.054, 21.04], [5.896, 0.079, 20.844], [0.648, 0.037, 22.796], [4.151, 3.917, 21.327], [2.398, 5.325, 20.842], [0.695, 0.594, 17.418], [5.178, 7.232, 16.317], [5.901, 6.58, 22.428], [5.895, 5.328, 20.842], [0.43, 7.404, 16.061], [8.9, 1.601, 17.649], [3.043, 9.857, 17.073], [4.152, 0.037, 22.799], [9.404, 6.976, 14.85], [5.902, 8.053, 21.04], [10.171, 0.568, 15.052], [9.389, 5.329, 20.843], [2.227, 5.618, 18.597], [9.212, 5.432, 18.706], [9.401, 2.804, 21.04], [2.401, 1.33, 22.426], [2.301, 4.15, 15.124], [4.151, 5.286, 22.798], [7.575, 6.549, 18.472], [7.531, 4.051, 19.152], [3.378, 2.09, 15.861], [1.391, 8.96, 15.196], [5.696, 9.515, 16.969], [6.757, 2.494, 15.143], [2.753, 4.456, 17.111], [7.572, 4.977, 14.881], [1.3, 5.751, 15.173], [1.852, 0.421, 15.387], [8.444, 5.877, 12.569], [4.297, 10.135, 11.67], [6.096, 9.101, 15.116], [4.252, 9.223, 19.187], [9.166, 0.308, 13.389], [4.019, 8.163, 17.537], [0.343, 6.38, 18.005]]}, "run_times": ["melt and quench of 2 cells with the learned potential PET-MAD, 64 runs (158 atoms): 1,996 to 6,061 s each on 4 vCPUs (AMD EPYC, Intel Xeon).", "r²SCAN relaxation, 128 runs (158 atoms): 222 to 3,724 s each on 16 vCPUs (AMD EPYC, Intel Xeon).", "HSE06 single point, 4 runs (158 atoms): 370 to 707 s each on 16 vCPUs (AMD EPYC, Intel Xeon)."]}